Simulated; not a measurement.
{"formula": "ScAgAuZn", "space_group": "F-43m", "property": "orbital make-up of the electronic states", "method": {"name": "r²SCAN, with Löwdin's projections of the states", "program": "our DFT code", "known_error": "In our tests on 61 crystals, our DFT code and VASP agreed within 0.05 eV on a centre and 1 point on a share nine times in ten, but another choice of orbitals often changes a share by 10 to 60% of itself, and typically moves a centre by 0.1 eV, or by 0.3 for an early metal's d and 0.7 for a metal's p."}, "notes": ["Our DFT code projects the states on free atoms' orbitals, made orthogonal by Löwdin's method, and our own script averages over energy, so counts and shares are approximate.", "A shell's centre is the mean energy of the middle 80% of its filled states, over all its element's atoms, and its marks are the means around their 10% and 90% points. Its count includes its share of the bonds, so a formally empty shell has one too.", "In our tests against measurement (in arXiv:1505.05245 and arXiv:2007.11150), r²SCAN put the d states of Zn and Cd 1.6 to 3.2 eV too high.", "Energies are from the Fermi level, and states are counted down to −12 eV, or −17 for Sc 3d and Zn 3d. A shell may have gaps between its marks, so its centre is a mean and needn't be a level. Weight in a distant band can pull a mark far out, and the centre too.", "Densities of states are of both spins, and are converged to about 5%, except beside narrow peaks and in dips. Those at the Fermi level are averaged over about 0.1 eV, so beside a steep edge they take in its tail.", "The rest of the states lies in shells that aren't named, such as most elements' outer s, or in no orbital, as between the atoms. Most metals' empty p shells aren't projected on, so their neighbours' counts and shares take in part of that weight.", "The d shell of Sc is wide enough to take in part of the neighbours' states, so its weight in the filled states and at the Fermi level can be too high.", "These states are calculated without spin–orbit coupling, which would split Au 5d."], "structure": {"cell": {"a": 6.518}, "sites": [["Sc", "4a", 0, 0, 0], ["Ag", "4c", 0.25, 0.25, 0.25], ["Au", "4d", 0.75, 0.75, 0.75], ["Zn", "4b", 0.5, 0.5, 0.5]], "relaxed_in": "r²SCAN", "starting_structure": "a calculated one from the Open Quantum Materials Database"}, "values": {"filled_shells": {"Sc 3d": {"electrons_per_atom": 2.1, "centre_eV": -2.35, "lower_mark_eV": -6.2, "upper_mark_eV": -0.2}, "Ag 4d": {"electrons_per_atom": 9.8, "centre_eV": -5.38, "lower_mark_eV": -6.4, "upper_mark_eV": -4.3}, "Au 5d": {"electrons_per_atom": 9.6, "centre_eV": -5.1, "lower_mark_eV": -6.3, "upper_mark_eV": -4.1}, "Zn 3d": {"electrons_per_atom": 10.0, "centre_eV": -7.47, "lower_mark_eV": -7.6, "upper_mark_eV": -6.7}}, "states_at_the_fermi_level_per_eV_per_atom": 0.51, "mean_states_per_eV_per_atom_in_ranges_from_the_fermi_level": {"−1.5 to 0 eV": 0.41, "−0.3 to 0 eV": 0.48, "0 to 0.3 eV": 0.54, "0 to 1.5 eV": 0.38}, "shares_at_the_fermi_level_percent": {"Sc 3d": 57, "Au 5d": 4, "Ag 4d": 3, "the rest": 35}, "states_at_the_fermi_level_per_eV_per_atom_of_its_element": {"Sc 3d": 1.16, "Ag 4d": 0.061, "Au 5d": 0.081, "Zn 3d": 0.007}}, "ground_state": {"method": "r²SCAN", "program": "our DFT code", "energy_above_hull_meV_per_atom": 51, "magnetic_order": "none"}, "notes_on_the_results": {"notes": ["Within 1.5 eV of the Fermi level the density of states, per eV and atom and averaged over about 0.1 eV, is highest (0.55) at +0.20 eV. It stays above half of that from −2.28 to +0.72 eV, which reaches beyond those 1.5 eV. Within 1.5 eV of the Fermi level it is lowest (0.23) at +0.90 eV."]}, "run_times": {"this_property": ["Our DFT code, r²SCAN single point with density of states (4 atoms, 10×10×10 k-mesh, 18×18×18 k-mesh for the density of states): 18 s on 4 vCPUs (AMD EPYC)."]}}